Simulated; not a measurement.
{"formula": "La4Pd9Al24", "space_group": "P-1", "property": "relaxed structure and formation energy", "method": {"name": "r²SCAN", "program": "dft", "known_error": "On alloys and other crystals with few anions or none in our tests, it missed measured formation enthalpies by 0.05 eV per atom and volumes by 1.5% on average. Its competing phases and elements may have used any of our builds. Put on one zero, their energies agreed within 0.13 meV per atom in nine of ten, but about one magnetic run in fifty ended in another state."}, "notes": ["A learned potential took the relaxation's first steps, and DFT finished it. No distortion of lower symmetry was looked for, except any that an order of spins or orbitals brings, so the crystal may be unstable against one.", "The hull is built from a list of measured and predicted phases of these elements, in the same method. Most of those were relaxed by a learned potential and then loosely by DFT, which in a few left the potential's cell as it was.", "In our tests the cohesive energies of 22 transition metals missed by 0.4 eV per atom on average, and a compound carries its elements' errors in proportion.", "The states at the Fermi level are averaged over about 0.1 eV.", "A label such as La1 counts that element's sites, in the structure's order.", "The formation energy is relative to double hcp La, fcc Pd (ferromagnetic in r²SCAN, unlike the real metal; the moments lower that metal by about 10 meV per Pd atom) and fcc Al.", "Our list of phases has no other structure of this formula, so none was compared."], "structure": {"cell": {"a": 7.605, "b": 7.604, "c": 13.364, "alpha": 84.61, "beta": 79.08, "gamma": 60.19}, "sites": [["La", "2i", 0.0625, 0.3322, 0.8078], ["La", "2i", 0.2681, 0.9985, 0.1921], ["Pd", "1a", 0, 0, 0], ["Pd", "2i", 0.1164, 0.0051, 0.6351], ["Pd", "2i", 0.2064, 0.333, 0.3649], ["Pd", "2i", 0.329, 0.329, 0.0002], ["Pd", "2i", 0.4542, 0.3276, 0.6357], ["Al", "2i", 0.0214, 0.6665, 0.9475], ["Al", "2i", 0.1232, 0.6655, 0.6619], ["Al", "2i", 0.1469, 0.3333, 0.5582], ["Al", "2i", 0.186, 1.0002, 0.4418], ["Al", "2i", 0.1974, 0.8646, 0.8136], ["Al", "2i", 0.2314, 0.6563, 0.3389], ["Al", "2i", 0.3222, 0.6646, 0.0396], ["Al", "2i", 0.3511, 0.996, 0.9473], ["Al", "2i", 0.3978, 0.463, 0.816], ["Al", "2i", 0.4019, 0.3366, 0.1844], ["Al", "2i", 0.4465, 0.9902, 0.6623], ["Al", "2i", 0.4801, 0.6666, 0.5589]], "relaxed_in": "r²SCAN", "before_relaxation": {"source": "a guess, made by putting other elements into another crystal's structure, and relaxing or resizing it with learned potentials", "space_group": "P-1", "cell": {"a": 7.614, "b": 7.615, "c": 13.331, "alpha": 84.58, "beta": 79.04, "gamma": 60.15}, "sites": [["La", "2i", 0.0632, 0.3321, 0.8072], ["La", "2i", 0.2677, 0.9984, 0.1928], ["Pd", "1a", 0, 0, 0], ["Pd", "2i", 0.117, 0.0047, 0.6354], ["Pd", "2i", 0.2067, 0.333, 0.3647], ["Pd", "2i", 0.3288, 0.3288, 0.0002], ["Pd", "2i", 0.4545, 0.3285, 0.6357], ["Al", "2i", 0.0225, 0.6665, 0.9474], ["Al", "2i", 0.1228, 0.666, 0.6614], ["Al", "2i", 0.1487, 0.3332, 0.5574], ["Al", "2i", 0.1866, 0.9993, 0.4425], ["Al", "2i", 0.1965, 0.866, 0.8133], ["Al", "2i", 0.2303, 0.6562, 0.3399], ["Al", "2i", 0.3228, 0.664, 0.0393], ["Al", "2i", 0.351, 0.9948, 0.9475], ["Al", "2i", 0.3982, 0.4621, 0.8157], ["Al", "2i", 0.4002, 0.3359, 0.1847], ["Al", "2i", 0.4471, 0.9904, 0.6613], ["Al", "2i", 0.4796, 0.6661, 0.5595]]}}, "values": {"formation_energy_eV_per_atom": -0.726, "energy_above_hull_meV_per_atom": 0, "cohesive_energy_eV_per_atom": 4.48, "band_gap_eV": 0.0, "states_at_fermi_level_per_eV_per_atom": 0.21, "unenhanced_sommerfeld_coefficient_mJ_per_K2_per_mol_of_atoms": 0.49, "density_g_per_cm3": 5.45, "volume_Å3_per_atom": 17.79, "magnetic_order": "none", "dimensions_of_bonding": 3, "is_polar": false, "nearest_neighbours_Å": {"Pd–Al": 2.54, "La–Al": 3.14}, "neighbours": {"La1 and La2": "11 Al at 3.14 to 3.28 Å and 6 Pd at 3.37 to 3.58 Å", "Pd1": "8 Al (6 at 2.61 and 2 at 2.65 Å)", "Pd2, Pd3 and Pd5": "8 Al at 2.54 to 2.77 Å and 2 La at 3.37 to 3.39 Å", "Pd4": "8 Al at 2.61 to 2.64 Å and 4 La (2 at 3.55 and 2 at 3.58 Å)", "Al1 and Al8": "3 Pd at 2.61 to 2.62 Å, 5 Al at 2.79 to 2.92 Å and 3 La at 3.15 to 3.21 Å", "Al2, Al6 and Al11": "3 Pd at 2.54 to 2.61 Å, 5 Al at 2.80 to 2.97 Å and 2 La at 3.20 to 3.22 Å", "Al3 and Al4": "4 Pd at 2.54 to 2.72 Å, 6 Al at 2.91 to 2.97 Å and 1 La at 3.27 to 3.28 Å", "Al5, Al9 and Al10": "2 Pd at 2.58 to 2.65 Å, 6 Al at 2.64 to 2.97 Å and 2 La at 3.14 to 3.19 Å", "Al7": "3 Pd (1 at 2.61 and 2 at 2.63 Å), 5 Al (1 at 2.72, 2 at 2.79 and 2 at 2.89 Å) and 2 La at 3.22 Å", "Al12": "4 Pd (1 at 2.55 and 3 at 2.77 Å) and 6 Al (2 at 2.80, 1 at 2.81 and 3 at 2.97 Å)"}, "lowest_mixture_of_other_formulas": [{"formula": "LaPd2Al5", "space_group": "Immm", "share_of_atoms": 0.685, "formation_energy_eV_per_atom": -0.754, "structure_is_by_analogy": true}, {"formula": "LaPd2Al8", "space_group": "C2/m", "share_of_atoms": 0.248, "formation_energy_eV_per_atom": -0.589, "structure_is_by_analogy": true}, {"formula": "Pd2Al3", "space_group": "P-3m1", "share_of_atoms": 0.068, "formation_energy_eV_per_atom": -0.804, "structure_is_from": "the Materials Project"}], "energy_above_that_mixture_meV_per_atom": -9}, "notes_on_the_results": {"notes": ["The relaxed crystal is itself among the listed phases, one built by analogy with a form of Tb₄Pd₉Al₂₄.", "No lower state came from starting with parallel spins."]}, "run_times": {"relaxation_and_ground_state": ["The learned potential PET-MAD, first guess at the structure, which DFT may not use (37 atoms): 10 s on 4 vCPUs (Intel Xeon).", "r²SCAN single point, 5 runs (37 atoms): from 14 s (18 k-points, spin-polarised) to 41 s (168 k-points) on 16 vCPUs (AMD EPYC), summing to 2.5 min.", "r²SCAN relaxation (37 atoms, 75 k-points, 4 steps): 40 s on 16 vCPUs (AMD EPYC).", "r²SCAN single point with band energies (37 atoms, 75 k-points, bands at 266 k-points): 54 s on 16 vCPUs (AMD EPYC).", "Together these used 65 vCPU-minutes."]}}